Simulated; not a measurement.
{"material": "amorphous Si₈₁Mg₁₉ oxynitride with 69% N", "nominal_atomic_percent": {"Mg": 8.1, "N": 39.58, "O": 17.78, "Si": 34.53}, "how_its_cells_were_made": "The learned potential PET-MAD-S 1.6 cooled 6 melts of about 100 atoms (starting temperature 3500 to 4100 K) at 77 to 91 K/ps, with its pressure corrected to DFT's, to 45% of their starting temperature, and then to 300 K in a few ps. VASP, in r²SCAN+rVV10 without spin, then relaxed each glass's atoms and volume at 0 K. Springs kept the hot anions from pairing. So fast a quench leaves more disorder than a real glass has, and the composition may really crystallise or unmix.", "cell": "Number 3 of 6. One cell's values scatter about the glass's.", "atoms_in_the_cell": {"Mg": 8, "N": 40, "O": 18, "Si": 35}, "structure": {"method": "A learned potential's quench, last relaxed in r²SCAN+rVV10 by our DFT code.", "cubic_cell_side_angstrom": 10.5, "positions_angstrom": {"Mg": [[2.87, 3.07, 2.73], [0.04, 4.54, 1.35], [3.27, 0.51, 10.07], [7.79, 8.66, 9.52], [10.46, 0.06, 8.01], [0.75, 5.37, 4.82], [7.93, 4.37, 5.46], [4.9, 6.21, 7.04]], "N": [[5.88, 4.75, 8.57], [0.75, 9.12, 3.76], [2.82, 6.3, 8.04], [2.03, 3.73, 9.24], [10.46, 2.25, 7.73], [6.42, 0.94, 3.04], [1.35, 7.38, 10.03], [8.35, 4.58, 7.4], [7.06, 2.46, 5.21], [10.03, 3.68, 5.05], [6.13, 2.33, 7.62], [3.11, 8.45, 3.42], [8.32, 9.44, 3.81], [10.23, 6.82, 7.66], [0.01, 0.95, 4.59], [8.56, 4.28, 1.14], [9.92, 9.29, 6.19], [3.61, 4.22, 1.17], [8.17, 1.22, 0.9], [4.39, 2.37, 9.47], [2.63, 9.92, 5.67], [5.9, 7.51, 8.82], [0.78, 2.88, 2.59], [7.64, 9.36, 1.18], [6.1, 5.72, 0.74], [6.38, 10.28, 8.98], [5.98, 8.7, 3.22], [6.61, 4.11, 3.11], [1.95, 2.29, 5.55], [3.75, 3.94, 7.06], [7.45, 2.65, 9.58], [8.05, 6.68, 2.56], [6.0, 10.32, 5.6], [4.21, 9.37, 7.52], [9.8, 9.5, 9.98], [1.92, 9.27, 1.01], [4.75, 6.12, 3.11], [10.3, 2.53, 0.03], [1.43, 7.15, 5.63], [3.93, 3.79, 4.26]], "O": [[8.1, 6.38, 9.42], [2.33, 1.87, 0.69], [1.49, 8.74, 7.87], [10.19, 4.74, 9.31], [10.09, 7.93, 1.71], [4.65, 7.9, 5.36], [5.96, 5.34, 5.49], [5.52, 0.93, 0.54], [1.2, 4.47, 6.77], [3.93, 9.1, 9.97], [3.74, 6.96, 0.86], [2.44, 0.61, 3.24], [2.13, 0.52, 8.42], [0.02, 0.39, 1.64], [8.7, 2.34, 3.13], [9.55, 6.9, 4.73], [4.38, 1.64, 5.87], [0.33, 5.74, 2.86]], "Si": [[6.0, 1.56, 6.06], [10.32, 7.64, 6.1], [5.23, 9.04, 8.85], [2.43, 4.71, 7.85], [0.72, 1.84, 1.27], [7.55, 8.33, 2.59], [1.99, 8.4, 4.75], [7.25, 3.63, 8.2], [3.18, 3.21, 10.41], [10.13, 2.5, 3.83], [5.3, 4.8, 4.1], [7.35, 5.17, 1.86], [3.5, 2.99, 5.65], [2.84, 8.05, 0.17], [0.4, 8.52, 0.39], [1.38, 7.16, 8.31], [0.49, 3.01, 6.32], [6.77, 0.44, 1.44], [2.59, 9.84, 7.47], [4.65, 7.73, 3.65], [4.55, 9.47, 5.9], [9.2, 5.64, 8.37], [7.13, 2.47, 3.55], [6.1, 1.43, 9.44], [9.84, 9.85, 4.58], [6.7, 10.07, 4.06], [4.86, 3.39, 8.18], [9.13, 10.36, 0.81], [4.5, 5.65, 1.43], [1.74, 0.8, 4.77], [0.37, 3.21, 9.06], [9.73, 6.89, 3.01], [6.41, 6.09, 9.57], [8.55, 2.8, 0.36], [2.02, 9.57, 2.67]]}}, "density": {"method": "The volume that VASP's r²SCAN+rVV10 gave after the learned potential's quench.", "known_error": "It was 4% from the measured density (root mean square) in 45 oxide glasses and dense films.", "g_per_cm3": 2.91}, "thermal_conductivity": {"method": "Calculated by the harmonic theory of Allen and Feldman, in r²SCAN+rVV10 without spin, by our plane-wave PAW DFT code. That relaxed the cell's atoms again at its volume, to 0.003 eV/Å, and found its force constants by perturbation theory, at 500 eV and Γ. They were interpolated to 4×4×4 wavevectors, with the long-ranged forces of the Born charges. A mode's diffusivity sums its couplings to the others by the heat flux, and we gave that sum's delta function a Gaussian's standard deviation of 1.6 meV, which is four spacings of the lower half of the modes. The modes have Bose–Einstein statistics, and the structure is frozen at every temperature. Anharmonicity, the long free paths of sound waves, any electrons' heat and a film's interfaces are left out.", "known_error": "It usually reads low, and it failed its check on films. For about 55 bulk oxide glasses at room temperature, it gave a median 0.8 of the measured value, and 0.65 to 1.1 for eight in ten. About a quarter of those were measured as diffusivities, which we multiplied by our own heat capacities. For 19 oxide and nitride films the median was 0.8 too, but that range was 0.5 to 1.6, and it predicted the changes between one laboratory's films no better than assuming none. In–Zn and In–Ga–Zn oxides read 0.45 to 0.75, and no oxide of Hf or Zr could be checked. Other temperatures are nearly unchecked, and the cold values can be much lower still, as Si₃N₄'s was at 100 K.", "cautions": ["Some of these results are doubtful; see the notes after them."], "at_300_k_w_per_m_k": 1.21, "along_x_y_and_z_at_300_k_w_per_m_k": [1.21, 1.23, 1.21], "by_temperature_w_per_m_k": {"100 K": 0.465, "150 K": 0.736, "200 K": 0.943, "250 K": 1.1, "300 K": 1.21, "400 K": 1.37, "500 K": 1.47, "600 K": 1.53}, "notes_on_the_results": {"cautions": ["In this cell, halving or doubling the Gaussian changes the value at 100 K by 13%."]}}, "dielectric_response": {"method": "Perturbation theory in r²SCAN+rVV10 by our DFT code, on a shifted 2×2×2 mesh, with the ions' part from the harmonic modes at Γ. One soft mode can dominate that part in a cell.", "known_error": "These weren't themselves checked against measurements. In 356 oxide cells both constants were a median 2% above those of a method in VASP, whose static constant erred by about 25% against measured oxides. That one was 1.6 to 1.8 times too high for five of nine films with much La or Zr, and only 0.4 to 0.6 of the four highest measured constants, those of Nb₂O₅, SrTa₂O₆, LaLuO₃ and a bismuth borate.", "electronic_dielectric_constant": 3.56, "static_dielectric_constant": 8.73, "mean_born_charges_e": {"Mg": 2.17, "N": -2.33, "O": -2.01, "Si": 3.19}}, "run_times": ["r²SCAN+rVV10 relaxation, perturbation theory with a field and Allen–Feldman sums in our DFT code (101 atoms): 389 s on 16 vCPUs (AMD EPYC)."]}